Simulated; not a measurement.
{"formula": "LaPt2Sn2", "space_group": "P2_1/m", "property": "surface energy and work function", "of": {"face": "(0 0 1)", "terminations": ["Pt, with 2 Sn at 1.32 Å beneath it as cut", "La, with Sn at 1.28 Å beneath it as cut"]}, "method": {"name": "r²SCAN on a slab", "program": "dft", "known_error": "In our r²SCAN tests, work functions were 0.2 eV too low on average and up to 0.7 (37 faces of 16 crystals), and five elements' mean surface energies within 21% of measurement; compounds' are untested."}, "notes": ["The surface stress is rough: in our test on one face of a metal, it went from 0.8 to 1.9 N/m with the mesh and the thickness.", "The cut breaks 18.3 La–Pt (3.56 to 3.57 Å), 18.3 La–Sn (3.54 to 3.57 Å) and 4.6 Pt–Sn (2.63 Å) bonds per nm², for the two new faces together.", "The slab's two sides differ, so its energy and stress are their means, and any pair of numbers is in the order of the terminations.", "The slab is bare and stoichiometric. A learned potential (PET-OMat) chose its cut and starting positions, from which r²SCAN relaxed it, with its middle held. A reconstruction may have been missed, and no other thickness was tried.", "The values leave out spin–orbit coupling."], "structure": {"cell": {"a": 4.699, "b": 4.646, "c": 10.449, "beta": 92.12}, "sites": [["La", "2e", 0.2315, 0.25, 0.2444], ["Pt", "2e", 0.2601, 0.25, 0.6268], ["Pt", "2e", 0.812, 0.25, 0.0039], ["Sn", "2e", 0.3002, 0.25, 0.8785], ["Sn", "2e", 0.7502, 0.25, 0.5004]], "relaxed_in": "r²SCAN", "starting_structure": "a calculated one from the Alexandria database", "slab": {"atoms": 20, "thickness_A": 20.9, "surface_cell": {"a": 4.65, "b": 4.7, "gamma": 90.0}}}, "values": {"mean_surface_energy_J_per_m2": 1.25, "work_function_eV": [4.88, 2.1], "mean_tensile_surface_stress_averaged_over_directions_N_per_m": -0.4, "outer_atoms_move_out_from_slab_middle_A": [{"Pt": -0.13}, {"La": -0.48}]}, "ground_state": {"method": "r²SCAN", "program": "dft", "energy_above_hull_meV_per_atom": 0, "magnetic_order": "none"}, "notes_on_the_results": {"notes": ["Another cut of this face gives 1.23 J/m², as the mean of its two sides."]}, "run_times": {"this_property": ["The learned potential PET-OMat, first guess at the structure, which DFT may not use (10 atoms): 7 s on 4 vCPUs (Intel Xeon).", "The learned potential PET-OMat, screening and relaxations of candidate slabs, 3 runs (at most 112 atoms): from 32 s (1 face) to 5.3 min (15 faces) on 16 vCPUs (AMD EPYC), summing to 6.6 min.", "r²SCAN relaxation in a fixed cell, 4 runs (cell with vacuum): from 31 s (20 atoms, 64 k-points, 4 steps) to 1.9 min (30 atoms, 32 k-points, 8 steps) on 16 vCPUs, summing to 5.0 min.", "r²SCAN single point, 8 runs: from 21 s (10 atoms, 1,008 k-points) to 78 s (40 atoms, 72 k-points, cell with vacuum) on 16 vCPUs (AMD EPYC), summing to 5.5 min.", "Together these used 4.6 vCPU-hours.", "These runs were for 4 cuts of its faces together."]}}